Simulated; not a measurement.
{"formula": "HfZnAl4", "space_group": "Cmmm", "property": "relaxed structure and formation energy", "method": {"name": "r²SCAN", "program": "dft", "known_error": "On alloys and other crystals with few anions or none in our tests, it missed measured formation enthalpies by 0.05 eV per atom and volumes by 1.5% on average. Its competing phases and elements may have used any of our builds. Put on one zero, their energies agreed within 0.13 meV per atom in nine of ten, but about one magnetic run in fifty ended in another state."}, "notes": ["A learned potential took the relaxation's first steps, and DFT finished it. No distortion of lower symmetry was looked for, except any that an order of spins or orbitals brings, so the crystal may be unstable against one.", "The values with spin–orbit coupling rest on a further run, with no atom moved. All the others leave it out.", "The hull is built from a list of measured and predicted phases of these elements, in the same method. Most of those were relaxed by a learned potential and then loosely by DFT, which in a few left the potential's cell as it was.", "In our tests the cohesive energies of 22 transition metals missed by 0.4 eV per atom on average, and a compound carries its elements' errors in proportion.", "The states at the Fermi level are averaged over about 0.1 eV.", "A label such as Al1 counts that element's sites, in the structure's order.", "The formation energy is relative to hcp Hf, hcp Zn and fcc Al.", "Our list of phases has no other structure of this formula, so none was compared."], "values": {"formation_energy_eV_per_atom": -0.203, "energy_above_hull_meV_per_atom": 90, "cohesive_energy_eV_per_atom": 3.9, "band_gap_eV": 0.0, "states_at_fermi_level_per_eV_per_atom": 0.35, "unenhanced_sommerfeld_coefficient_mJ_per_K2_per_mol_of_atoms": 0.83, "density_g_per_cm3": 5.92, "volume_Å3_per_atom": 16.43, "magnetic_order": "none", "formation_energy_with_spin_orbit_eV_per_atom": -0.203, "band_gap_with_spin_orbit_eV": 0.0, "states_at_fermi_level_with_spin_orbit_per_eV_per_atom": 0.35, "dimensions_of_bonding": 3, "is_polar": false, "nearest_neighbours_Å": {"Al–Al": 2.82, "Hf–Zn": 2.83}, "neighbours": {"Hf": "4 Zn at 2.83 Å and 8 Al (4 at 2.87 and 4 at 2.88 Å) [cuboctahedron]", "Zn": "4 Hf at 2.83 Å and 8 Al (4 at 2.84 and 4 at 2.91 Å) [cuboctahedron]", "Al1": "8 Al (4 at 2.83, 2 at 2.84 and 2 at 2.90 Å), 2 Zn at 2.84 Å and 2 Hf at 2.87 Å [cuboctahedron]", "Al2": "8 Al (2 at 2.82, 4 at 2.83 and 2 at 2.84 Å), 2 Hf at 2.88 Å and 2 Zn at 2.91 Å [cuboctahedron]"}, "shortest_distances_of_other_pairs_Å": {"Hf–Hf": 3.97, "Zn–Zn": 3.97}, "lowest_mixture_of_other_formulas": [{"formula": "HfAl3", "space_group": "I4/mmm", "share_of_atoms": 0.667, "formation_energy_eV_per_atom": -0.439, "structure_is_from": "the Materials Project"}, {"formula": "Al", "share_of_atoms": 0.167}, {"formula": "Zn", "share_of_atoms": 0.167}], "energy_above_that_mixture_meV_per_atom": 90}, "structure": {"cell": {"a": 4.047, "b": 12.279, "c": 3.968}, "sites": [["Hf", "2a", 0, 0, 0], ["Zn", "2c", 0.5, 0, 0.5], ["Al", "4i", 0, 0.3348, 0], ["Al", "4j", 0, 0.1698, 0.5]], "relaxed_in": "r²SCAN", "before_relaxation": {"source": "a calculated one from the Alexandria database", "space_group": "Cmmm", "cell": {"a": 4.112, "b": 12.313, "c": 3.994}, "sites": [["Hf", "2a", 0, 0, 0], ["Zn", "2c", 0.5, 0, 0.5], ["Al", "4i", 0, 0.3348, 0], ["Al", "4j", 0, 0.1701, 0.5]]}}, "notes_on_the_results": {"notes": ["No lower state came from starting with parallel or opposed spins."]}, "run_times": {"relaxation_and_ground_state": ["The learned potential PET-MAD, first guess at the structure, which DFT may not use (6 atoms): 17 s on 4 vCPUs (AMD EPYC).", "r²SCAN single point, 10 runs: from 4 s (6 atoms, 336 k-points, light settings) to 17 s (6 atoms, 336 k-points, spin-polarised, light settings) on 4 vCPUs, summing to 95 s.", "r²SCAN single point, 2 runs (12 atoms, spin-polarised, light settings): 6 s (168 k-points) and 14 s (192 k-points) on 16 vCPUs.", "r²SCAN relaxation (6 atoms, 378 k-points, 7 steps): 21 s on 4 vCPUs (Intel Xeon).", "r²SCAN relaxation (6 atoms, 864 k-points, 5 steps): 13 s on 16 vCPUs (Intel Xeon).", "r²SCAN single point with band energies (6 atoms, 480 k-points, bands at 358 k-points): 7 s on 16 vCPUs (Intel Xeon).", "r²SCAN single point with density of states (6 atoms, 192 k-points, 1,536-point k-mesh for the density of states): 6 s on 4 vCPUs (AMD EPYC).", "r²SCAN+SOC single point with density of states (6 atoms, 192 k-points, 1,536-point k-mesh for the density of states): 8 s on 16 vCPUs (AMD EPYC).", "Together these used 22 vCPU-minutes."]}}